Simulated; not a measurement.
{"material": "Pb(001) on HfO₂(210) (polar orthorhombic hafnia structure)", "family": "metal films on oxides and halides", "design": {"metal": "Pb(001)", "substrate": "o-HfO2(210)"}, "interface": "Pb(001) on HfO₂(210) (polar orthorhombic hafnia structure)", "metal_structure": "fcc", "model": "A clean film on a clean face, at 0 K. It is strained to a common cell with at least six of its atoms to a layer, and never to a smaller one or a multiple of that, even where the two lattices match, so it usually meets the face at many different sites. The work of adhesion is the work to part them, or twice the metal's surface energy if that is less. The contact angle follows from it by the Young–Dupré equation.", "method": "r²SCAN+rVV10 with PAW at 450 eV, in the DFT code. The learned potential PET-MAD searched for the face's reconstruction and the film's placing, and DFT relaxed the lowest that it found, with the ceramic's lower half held and the film's outer layers rigid. There is no dipole correction. Each material's crystal and surface energy, and an insulator's band edges, were calculated once beforehand, and aren't among this design's timed runs.", "check_against_measurements": {"summary": "The work of adhesion was compared with published wetting, mostly read at second hand (Harding 1970, Ogino 1973, Li 1992, Gladkikh 2015, and others). Nearly all is of liquid drops, whose works were divided by 0.78, the median ratio of the liquids' measured tensions to the calculated surface energies. On 46 pairs, changes were 0.73 J/m² off, against 0.84 for predicting none, but changes of substrate alone were no better than predicting none, and Fe, Co and Ni on silica came out about 1 J/m² too low. So the least change is supported only for a change of metal. A single contact angle, fitted to all pairs, does better, at 0.60. Pairs that reacted in the laboratory were left out, though some are allowed here, such as Ti on MgO. The angle was not scored, and the height and the barrier are unchecked. Three pairs that were found later, on Y₂O₃ and BaTiO₃, were missed by 0.4 to 0.6 J/m², and leave those figures nearly as they are. Only 16 of the listed crystals were compared, so the rest are unchecked, as are films of Sb, Bi and compounds.", "properties": {"work of adhesion": {"bar": "missed, with an error in a change of 0.73 J/m² where at most 0.45 was allowed, and 73% of signs right where 80% were needed", "least_change_taken_as_resolved": "0.8 J/m²"}}, "failed": {"a work of adhesion's change between two substrates": "an error in a change of 0.68 J/m², against a bar of 0.45 and 0.60 for predicting no change"}}, "warnings": ["To fit the cell, the film is strained by over 7% in one direction, far more than a thick film would hold. The work to part is that strained film's, while the metal's surface energy, which sets the contact angle and caps the work of adhesion, is the unstrained one."], "work_of_adhesion_J_per_m2": 0.66, "work_to_part_J_per_m2": 0.66, "work_to_part_before_sides_relax_J_per_m2": 0.83, "work_to_part_by_PET_MAD_J_per_m2": 0.42, "given_back_as_sides_relax_J_per_m2": {"film": 0.06, "ceramic": 0.11}, "contact_angle_degrees": 66, "metal_surface_energy_J_per_m2": 0.47, "ceramic_surface_energy_mean_of_both_faces_J_per_m2": 1.91, "first_layer_above_highest_ceramic_atom_angstrom": 2.13, "first_layer_to_nearest_ceramic_atom": {"Pb–O": {"least_angstrom": 2.53, "mean_angstrom": 3.05, "film_atoms": 9, "film_atoms_near_the_least": 5, "near_means_within_angstrom": 0.35}, "Pb–Hf": {"least_angstrom": 3.18, "mean_angstrom": 3.5, "film_atoms": 9, "film_atoms_near_the_least": 5, "near_means_within_angstrom": 0.35}}, "in_the_top_angstrom_of_a_cell_of_the_bare_face": "4 O and 2 Hf", "area_angstrom2": 114.2, "film_principal_strains": [0.075, -0.0382], "angle_as_laid_between_film_shortest_in_plane_bond_and_face_shortest_repeat_degrees": 41.9, "k_mesh": [5, 1, 1], "electron_barrier_with_HSE06_edges_eV": 2.44, "ceramic_HSE06_gap_on_its_mesh_eV": 6.14, "barrier_range_over_the_middle_atoms_eV": 0.87, "barrier_definition": "The bulk's HSE06 conduction edge, lined up on the electrostatic potential at the slab's middle atoms, less the slab's r²SCAN+rVV10 Fermi level. The range is the span of those atoms' line-ups. That span is between single sites of a thin, relaxed slab, and isn't the mean's error. In 173 test designs the innermost atoms alone moved the mean by at most about 0.25 eV.", "bulk_HSE06_and_r2SCAN_edges_seconds_on_16_CPUs": 103, "crystals": ["HfO₂ is indexed in Pca21, with a = 5.230 Å, b = 5.018 Å, c = 5.045 Å, as DFT relaxed it. It started from the Materials Project's entry mp-685097, which PET-MAD relaxed first."], "structure_relaxed_by_PET_MAD": {"cell_angstrom": [[0.0, 5.045, 0.0], [-22.634, 0.0, 0.0], [0.0, 0.0, 29.494]], "elements": ["O", "O", "Hf", "Hf", "Hf", "Hf", "O", "O", "O", "O", "O", "O", "O", "O", "O", "O", "O", "O", "Hf", "Hf", "Hf", "Hf", "O", "O", "O", "O", "Hf", "Hf", "Hf", "Hf", "O", "O", "O", "O", "O", "O", "O", "O", "O", "O", "O", "O", "Hf", "Hf", "Hf", "Hf", "O", "O", "O", "O", "Hf", "Hf", "Hf", "Hf", "O", "O", "O", "O", "O", "O", "O", "O", "O", "O", "O", "O", "Hf", "Hf", "Hf", "Hf", "O", "O", "O", "O", "Hf", "Hf", "Hf", "Hf", "O", "O", "O", "O", "O", "O", "O", "O", "O", "O", "O", "O", "Hf", "Hf", "Hf", "Hf", "O", "O", "Pb", "Pb", "Pb", "Pb", "Pb", "Pb", "Pb", "Pb", "Pb", "Pb", "Pb", "Pb", "Pb", "Pb", "Pb", "Pb", "Pb", "Pb", "Pb", "Pb", "Pb", "Pb", "Pb", "Pb", "Pb", "Pb", "Pb", "Pb", "Pb", "Pb", "Pb", "Pb", "Pb", "Pb", "Pb", "Pb"], "positions_angstrom": [[-1.118, 0.884, 5.508], [-12.435, 0.884, 5.508], [-11.105, 2.067, 6.302], [-22.422, 2.067, 6.302], [-5.376, 0.134, 6.146], [-16.693, 0.134, 6.146], [-6.917, 1.157, 5.5], [-18.234, 1.157, 5.5], [-3.79, 1.349, 6.277], [-15.107, 1.349, 6.277], [-3.675, 3.916, 6.505], [-14.992, 3.916, 6.505], [-9.489, 0.938, 6.467], [-20.806, 0.938, 6.467], [-9.478, 3.449, 6.583], [-20.796, 3.449, 6.583], [-6.132, 3.438, 6.861], [-17.449, 3.438, 6.861], [-7.842, 2.287, 6.874], [-19.159, 2.287, 6.874], [-2.191, 0.112, 7.008], [-13.508, 0.112, 7.008], [-0.951, 3.43, 7.223], [-12.268, 3.43, 7.223], [-5.636, 0.897, 7.959], [-16.953, 0.897, 7.959], [-4.301, 2.605, 7.928], [-15.618, 2.605, 7.928], [-9.731, 4.888, 8.193], [-21.048, 4.888, 8.193], [-0.27, 0.979, 8.012], [-11.587, 0.979, 8.012], [-8.145, 1.214, 8.583], [-19.462, 1.214, 8.583], [-8.065, 3.75, 8.79], [-19.382, 3.75, 8.79], [-2.804, 1.268, 8.686], [-14.121, 1.268, 8.686], [-2.764, 3.77, 8.994], [-14.081, 3.77, 8.994], [-10.512, 3.242, 9.258], [-21.829, 3.242, 9.258], [-1.077, 2.526, 9.221], [-12.394, 2.526, 9.221], [-6.578, 0.004, 9.523], [-17.895, 0.004, 9.523], [-5.469, 3.215, 9.529], [-16.786, 3.215, 9.529], [-9.994, 0.729, 10.256], [-21.303, 0.733, 10.264], [-8.834, 2.471, 10.273], [-20.152, 2.472, 10.28], [-2.96, 0.059, 10.546], [-14.284, 0.049, 10.544], [-4.858, 0.75, 10.55], [-16.173, 0.749, 10.55], [-1.316, 1.296, 10.856], [-12.633, 1.284, 10.85], [-1.242, 3.831, 11.109], [-12.55, 3.82, 11.108], [-7.323, 1.206, 11.04], [-18.637, 1.206, 11.054], [-7.23, 3.712, 11.217], [-18.531, 3.714, 11.238], [-3.768, 3.541, 11.813], [-15.079, 3.52, 11.812], [-5.599, 2.417, 11.587], [-16.916, 2.405, 11.598], [-11.048, 0.054, 11.887], [-22.379, 0.069, 11.896], [-9.728, 3.409, 11.888], [-21.04, 3.419, 11.89], [-3.13, 0.949, 12.611], [-14.434, 0.918, 12.601], [-1.88, 2.65, 12.742], [-13.189, 2.606, 12.705], [-7.518, 4.85, 12.853], [-18.832, 4.848, 12.88], [-9.25, 0.901, 12.951], [-20.565, 0.904, 12.997], [-5.922, 0.995, 13.195], [-17.207, 0.967, 13.218], [-5.879, 3.531, 13.341], [-17.17, 3.509, 13.374], [-0.395, 1.4, 13.287], [-11.703, 1.378, 13.283], [-0.294, 3.868, 13.544], [-11.599, 3.844, 13.576], [-8.418, 3.697, 14.316], [-19.707, 3.663, 14.326], [-10.009, 2.596, 13.748], [-21.347, 2.63, 13.748], [-4.307, 4.708, 13.587], [-15.578, 4.676, 13.612], [-2.934, 3.414, 14.316], [-14.192, 3.362, 14.303], [-10.097, 6.318, 16.695], [-7.344, 8.972, 16.489], [-4.904, 6.553, 16.423], [-15.2, 5.781, 16.601], [-12.594, 8.762, 16.172], [-20.072, 5.227, 16.557], [-17.736, 7.915, 16.191], [-24.881, 4.543, 16.392], [-22.455, 7.426, 16.834], [-9.961, 8.856, 18.816], [-7.457, 6.527, 18.83], [-4.788, 4.412, 18.908], [-15.077, 8.264, 18.699], [-12.566, 6.102, 18.785], [-19.906, 7.801, 18.907], [-17.566, 5.407, 18.82], [-25.152, 7.118, 18.793], [-22.464, 4.954, 19.016], [-9.943, 6.297, 21.517], [-7.428, 9.099, 21.517], [-4.913, 6.857, 21.517], [-14.973, 5.736, 21.517], [-12.458, 8.539, 21.517], [-20.003, 5.176, 21.517], [-17.488, 7.978, 21.517], [-25.032, 4.615, 21.517], [-22.518, 7.418, 21.517], [-9.943, 8.819, 23.994], [-7.428, 6.577, 23.994], [-4.913, 4.335, 23.994], [-14.973, 8.258, 23.994], [-12.458, 6.016, 23.994], [-20.003, 7.698, 23.994], [-17.488, 5.456, 23.994], [-25.032, 7.137, 23.994], [-22.518, 4.895, 23.994]]}, "structure_relaxed_by_DFT": {"cell_angstrom": [[0.0, 5.045, 0.0], [-22.634, 0.0, 0.0], [0.0, 0.0, 29.494]], "elements": ["O", "O", "Hf", "Hf", "Hf", "Hf", "O", "O", "O", "O", "O", "O", "O", "O", "O", "O", "O", "O", "Hf", "Hf", "Hf", "Hf", "O", "O", "O", "O", "Hf", "Hf", "Hf", "Hf", "O", "O", "O", "O", "O", "O", "O", "O", "O", "O", "O", "O", "Hf", "Hf", "Hf", "Hf", "O", "O", "O", "O", "Hf", "Hf", "Hf", "Hf", "O", "O", "O", "O", "O", "O", "O", "O", "O", "O", "O", "O", "Hf", "Hf", "Hf", "Hf", "O", "O", "O", "O", "Hf", "Hf", "Hf", "Hf", "O", "O", "O", "O", "O", "O", "O", "O", "O", "O", "O", "O", "Hf", "Hf", "Hf", "Hf", "O", "O", "Pb", "Pb", "Pb", "Pb", "Pb", "Pb", "Pb", "Pb", "Pb", "Pb", "Pb", "Pb", "Pb", "Pb", "Pb", "Pb", "Pb", "Pb", "Pb", "Pb", "Pb", "Pb", "Pb", "Pb", "Pb", "Pb", "Pb", "Pb", "Pb", "Pb", "Pb", "Pb", "Pb", "Pb", "Pb", "Pb"], "positions_angstrom": [[-1.118, 0.884, 5.508], [-12.435, 0.884, 5.508], [-11.105, 2.067, 6.302], [-22.422, 2.067, 6.302], [-5.376, 0.134, 6.146], [-16.693, 0.134, 6.146], [-6.917, 1.157, 5.5], [-18.234, 1.157, 5.5], [-3.79, 1.349, 6.277], [-15.107, 1.349, 6.277], [-3.675, 3.916, 6.505], [-14.992, 3.916, 6.505], [-9.489, 0.938, 6.467], [-20.806, 0.938, 6.467], [-9.478, 3.449, 6.583], [-20.796, 3.449, 6.583], [-6.132, 3.438, 6.861], [-17.449, 3.438, 6.861], [-7.842, 2.287, 6.874], [-19.159, 2.287, 6.874], [-2.191, 0.112, 7.008], [-13.508, 0.112, 7.008], [-0.951, 3.43, 7.223], [-12.268, 3.43, 7.223], [-5.636, 0.897, 7.959], [-16.953, 0.897, 7.959], [-4.301, 2.605, 7.928], [-15.618, 2.605, 7.928], [-9.731, 4.888, 8.193], [-21.048, 4.888, 8.193], [-0.27, 0.979, 8.012], [-11.587, 0.979, 8.012], [-8.145, 1.214, 8.583], [-19.462, 1.214, 8.583], [-8.065, 3.75, 8.79], [-19.382, 3.75, 8.79], [-2.804, 1.268, 8.686], [-14.121, 1.268, 8.686], [-2.764, 3.77, 8.994], [-14.081, 3.77, 8.994], [-10.512, 3.242, 9.258], [-21.829, 3.242, 9.258], [-1.077, 2.526, 9.221], [-12.394, 2.526, 9.221], [-6.578, 0.004, 9.523], [-17.895, 0.004, 9.523], [-5.469, 3.215, 9.529], [-16.786, 3.215, 9.529], [-9.984, 0.721, 10.227], [-21.29, 0.715, 10.234], [-8.83, 2.471, 10.283], [-20.149, 2.468, 10.287], [-2.954, 0.054, 10.562], [-14.276, 0.049, 10.557], [-4.856, 0.737, 10.531], [-16.17, 0.74, 10.533], [-1.297, 1.28, 10.829], [-12.621, 1.282, 10.83], [-1.239, 3.817, 11.096], [-12.541, 3.82, 11.088], [-7.321, 1.212, 11.02], [-18.631, 1.212, 11.033], [-7.222, 3.72, 11.21], [-18.526, 3.721, 11.231], [-3.763, 3.52, 11.79], [-15.069, 3.508, 11.785], [-5.595, 2.411, 11.591], [-16.908, 2.403, 11.604], [-11.037, 0.059, 11.884], [-22.369, 0.052, 11.889], [-9.718, 3.418, 11.867], [-21.044, 3.398, 11.866], [-3.118, 0.92, 12.58], [-14.423, 0.907, 12.575], [-1.879, 2.639, 12.747], [-13.187, 2.615, 12.702], [-7.52, 4.839, 12.857], [-18.825, 4.837, 12.882], [-9.246, 0.922, 12.901], [-20.568, 0.891, 12.939], [-5.902, 0.974, 13.153], [-17.19, 0.961, 13.18], [-5.874, 3.515, 13.333], [-17.155, 3.507, 13.362], [-0.394, 1.384, 13.266], [-11.702, 1.384, 13.264], [-0.278, 3.857, 13.524], [-11.588, 3.854, 13.537], [-8.433, 3.704, 14.286], [-19.707, 3.634, 14.27], [-10.01, 2.598, 13.744], [-21.347, 2.598, 13.742], [-4.295, 4.683, 13.595], [-15.562, 4.673, 13.616], [-2.922, 3.391, 14.294], [-14.174, 3.368, 14.278], [-10.146, 6.291, 16.647], [-7.141, 8.985, 16.454], [-4.944, 6.515, 16.318], [-15.13, 5.823, 16.553], [-12.479, 8.824, 16.173], [-19.957, 5.326, 16.499], [-17.745, 7.804, 16.114], [-24.767, 4.757, 16.328], [-22.536, 7.39, 16.723], [-9.893, 8.844, 18.758], [-7.495, 6.478, 18.698], [-4.661, 4.532, 18.815], [-15.04, 8.276, 18.604], [-12.542, 6.074, 18.742], [-19.873, 7.833, 18.784], [-17.471, 5.464, 18.775], [-25.108, 7.177, 18.761], [-22.379, 4.968, 18.84], [-9.958, 6.32, 21.333], [-7.443, 9.123, 21.333], [-4.928, 6.881, 21.333], [-14.987, 5.76, 21.333], [-12.472, 8.563, 21.333], [-20.017, 5.199, 21.333], [-17.502, 8.002, 21.333], [-25.047, 4.639, 21.333], [-22.532, 7.442, 21.333], [-9.958, 8.843, 23.81], [-7.443, 6.601, 23.81], [-4.928, 4.359, 23.81], [-14.987, 8.282, 23.81], [-12.472, 6.04, 23.81], [-20.017, 7.722, 23.81], [-17.502, 5.48, 23.81], [-25.047, 7.161, 23.81], [-22.532, 4.919, 23.81]]}, "run_times": ["search of a film's placings with PET-MAD (132 atoms): 123 s on 16 vCPUs (AMD EPYC).", "r²SCAN+rVV10 relaxation of a slab, 5 runs (36 to 132 atoms): 35 to 464 s each on 16 vCPUs (AMD EPYC, Intel Xeon).", "r²SCAN+rVV10 levels of a slab (132 atoms): 92 s on 16 vCPUs (AMD EPYC)."]}